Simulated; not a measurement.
{"formula": "Sc6SbTe2", "space_group": "Pnma", "property": "electric field gradients and quadrupole couplings", "method": {"name": "r²SCAN", "program": "dft", "known_error": "In our tests on 74 crystals, none a known magnet or with a U, 83 quadrupole couplings lay typically 10% from the measured ones, but small ones can be far off, and in four salts with nearly degenerate d orbitals Fe's Mössbauer splittings were mostly 1.6 to 3 times too large."}, "notes": ["The gradients are for atoms at rest. Vzz is the tensor's principal value of largest size. A coupling is the size of eQVzz/h, for the isotope's tabulated quadrupole moment Q (Stone, IAEA, INDC(NDS)-0833, 2021). A site's number counts its element's sites in the structure's order.", "Spin–orbit coupling is left out, which can move the gradients at and beside Sb and Te. In our tests it moved some heavy elements' by next to nothing, and Bi's in Bi₂Se₃ by over half.", "The gradients are those of the magnetic state, whose order, uneven filling of the orbitals or slight distortion can give a site a gradient or an asymmetry that the structure's symmetry forbids. Where it makes a site's atoms differ, the largest is given. An NQR line leaves out the hyperfine field of that order, which would split it."], "caution": "Some of these results are doubtful; see the notes after them.", "structure": {"cell": {"a": 19.947, "b": 4.02, "c": 10.713}, "sites": [["Sc", "4c", 0.0078, 0.25, 0.1052], ["Sc", "4c", 0.1066, 0.25, 0.8399], ["Sc", "4c", 0.162, 0.25, 0.5332], ["Sc", "4c", 0.2736, 0.25, 0.2522], ["Sc", "4c", 0.3629, 0.25, 0.569], ["Sc", "4c", 0.4695, 0.25, 0.8767], ["Sb", "4c", 0.424, 0.25, 0.1442], ["Te", "4c", 0.1254, 0.25, 0.2742], ["Te", "4c", 0.2357, 0.25, 0.9667]], "relaxed_in": "r²SCAN", "starting_structure": "a guess, made by putting other elements into another crystal's structure, and relaxing or resizing it with learned potentials"}, "values": {"sites": {"Sc1": {"Vzz_1e21_V_per_m2": 0.86, "asymmetry": 0.09, "isotope": "45Sc", "quadrupole_coupling_size_MHz": 4.6, "highest_NQR_line_MHz": 0.985}, "Sc2": {"Vzz_1e21_V_per_m2": -2.48, "asymmetry": 0.47, "isotope": "45Sc", "quadrupole_coupling_size_MHz": 13.2, "highest_NQR_line_MHz": 2.76}, "Sc3": {"Vzz_1e21_V_per_m2": -1.95, "asymmetry": 0.72, "isotope": "45Sc", "quadrupole_coupling_size_MHz": 10.4, "highest_NQR_line_MHz": 2.1}, "Sc4": {"Vzz_1e21_V_per_m2": 0.88, "asymmetry": 0.89, "isotope": "45Sc", "quadrupole_coupling_size_MHz": 4.67, "highest_NQR_line_MHz": 0.917}, "Sc5": {"Vzz_1e21_V_per_m2": -1.85, "asymmetry": 0.2, "isotope": "45Sc", "quadrupole_coupling_size_MHz": 9.86, "highest_NQR_line_MHz": 2.11}, "Sc6": {"Vzz_1e21_V_per_m2": -1.68, "asymmetry": 0.01, "isotope": "45Sc", "quadrupole_coupling_size_MHz": 8.95, "highest_NQR_line_MHz": 1.92}, "Sb": {"Vzz_1e21_V_per_m2": -7.85, "asymmetry": 0.58, "Vzz_axis": "along b", "isotope": "121Sb", "quadrupole_coupling_size_MHz": 103, "highest_NQR_line_MHz": 29.2}, "Te1": {"Vzz_1e21_V_per_m2": -2.24, "asymmetry": 0.3}, "Te2": {"Vzz_1e21_V_per_m2": -8.06, "asymmetry": 0.96}}}, "ground_state": {"method": "r²SCAN", "program": "dft", "energy_above_hull_meV_per_atom": 0, "magnetic_order": "ferromagnetic", "kind_of_order_is_decided_in_this_method": false}, "notes_on_the_results": {"notes": ["By Löwdin's projections, Sb's p orbital along the axis of Vzz holds 1.37 electrons, and the two across it 1.36 each on average. These counts move charge from anions to cations, so they compare only between sites with like neighbours, and to about 0.03 electron. In our tests an imbalance of under 0.2 electron followed the gradient poorly.", "At Sc1, Sc2, Sc3, Sc4, Sc5, Sc6, Te1 and Te2, a coarser mesh of k-points may change the gradient by up to a quarter, or by 0.04 × 10²¹ V/m² where it is small.", "Where the asymmetry is near 1, Vzz's sign and axis say little.", "The remaining notes are on the crystal's structure and ground state.", "The magnetic order is undecided, since the lowest states are too close to rank with confidence. DFT often gives a metal weak moments that the real one lacks, so this one's may not be real."]}, "run_times": {"this_property": ["r²SCAN single point with electric field gradients, 2 runs (36 atoms, spin-polarised): 2.1 min (72 k-points) and 3.4 min (120 k-points) on 16 vCPUs (AMD EPYC).", "r²SCAN single point (36 atoms, 108 k-points, spin-polarised): 3.8 min on 16 vCPUs (AMD EPYC).", "Together these used 2.5 vCPU-hours."]}}